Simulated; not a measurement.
{"formula": "BaIr2As2", "space_group": "C2/c", "property": "optical response and colour of a metal", "method": {"name": "r²SCAN", "program": "dft", "known_error": "In our tests on 21 metals, its reflectance near 633 nm missed the measured one by 4 percentage points in the median, but by 19 to 28 in copper, TiN and AuAl₂, and in an earlier test by 38 in VN."}, "notes": ["The spectrum is that of independent particles, without local fields or spin–orbit coupling. The free electrons' damping isn't calculated, but taken as 0.1 eV. The transitions between bands are smeared by 0.1 eV, and their lifetimes, which would smooth peaks and dips, are left out.", "A reflectance is a flat surface's at normal incidence, and the colour is that of its mirror reflection in daylight. They and ε are means over polarisations. The film is free-standing and has that mean ε, and the sunlight is AM1.5G. The sphere is far smaller than the wavelength, and a value for a range is a mean over photon energy.", "The lowest plasmon is taken as the first energy at which ε₁ rises through zero with an ε₂ under 2, or under 5 if that zero is sharp. The strongest peak of energy loss can lie far higher. Over 8 eV ε₁ often grazes zero, so the plasmon can be many eV wide, and another zero could have counted. Its energy hasn't been tested against measurement."], "structure": {"cell": {"a": 11.127, "b": 6.959, "c": 7.84, "beta": 132.79}, "sites": [["Ba", "4e", 0, 0.1184, 0.25], ["Ir", "8f", 0.1099, 0.3937, 0.7072], ["As", "8f", 0.1876, 0.3595, 0.0872]], "relaxed_in": "r²SCAN", "starting_structure": "a calculated one from the Alexandria database"}, "values": {"unscreened_plasma_energy_of_free_electrons_eV": 2.22, "least_unscreened_plasma_energy_over_polarisations_eV": 1.86, "polarisation_of_plasmon_and_onset": "in the direction in which the crystal conducts best", "lowest_plasmon_eV": 12.67, "interband_onset_eV": null, "reflectance_percent": {"450 nm": 41, "550 nm": 41, "633 nm": 45, "650 nm": 46}, "permittivity_at_633_nm": {"ε1": 2.9, "ε2": 14}, "interband_ε2": {"0.5 eV": 28, "0.75 eV": 22, "1 eV": 20, "1.25 eV": 21, "1.5 eV": 20, "2 eV": 13, "3 eV": 11, "5 eV": 8.1}, "colour_CIELAB": {"L*": 71, "a*": 2, "b*": 1, "C*": 2}, "sunlight_absorbed_by_an_opaque_piece_percent": 53, "daylight_through_a_10_nm_film_percent": 35, "width_of_hyperbolic_range_eV": 0.0, "absorption_of_a_small_sphere_in_water_um2_per_um3": {"400 to 700 nm": 16, "700 to 1350 nm": 5.4}, "mean_interband_ε2_from_800_to_2500_nm": 22}, "ground_state": {"method": "r²SCAN", "program": "dft", "energy_above_hull_meV_per_atom": 24, "magnetic_order": "none"}, "notes_on_the_results": {"notes": ["The free electrons' plasma energy is 2.22 eV (2.6 along b, 2.1 at 32° from a and 1.9 at 11° from c). The plasmon is given for light polarised in the direction in which the crystal conducts best. That polarisation's ε₁ first rises through zero at 0.79 eV, but with an ε₂ of 23 that is too damped to count as a plasmon. The lowest zero that is sharp, or has little loss, is the plasmon at 12.67 eV.", "For light polarised in the direction in which the crystal conducts best, the ε₂ of the transitions between bands is already over 1 at 0.3 eV, the lowest energy that is looked at, so no onset is given. A clear window, in which it stays under 1 just above the plasmon, is looked for only where the plasmon lies under 5 eV.", "At 633 nm, depending on the polarisation, the reflectance runs from 42 to 47%, a contrast of 6 points by the unrounded values.", "The absorption of a small sphere of it in water has no strong, clear peak between 0.5 and 5 eV, but rises to 44 μm² per μm³ by 5 eV. The sphere's plasmon needs ε₁ near −3.5 and a small ε₂.", "From 0.3 eV, the lowest energy that is looked at, to 0.78 eV, ε₁ is negative for one polarisation and positive for another, and that is the widest of several such stretches. But to count as hyperbolic it has to be larger in size than ε₂ in both, and no such range is 0.05 eV wide. Within that stretch it comes nearest at 0.33 eV, where ε is −20 + 49i along b and 14 + 37i at 5° from c.", "The remaining notes are on the crystal's structure and ground state.", "The crystal lies 24 meV per atom above another structure of this formula, one built by analogy with a form of BaRh₂As₂, in space group I4/mmm."]}, "run_times": {"this_property": ["r²SCAN single point with independent-particle optics (10 atoms, 294 k-points, 168 bands, k·p interpolation between the k-points): 82 s on 16 vCPUs (Intel Xeon)."]}}